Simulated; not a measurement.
{"formula": "Cs3Ac2NpS6", "space_group": "C2/m", "property": "a calculation that gave no result", "of": {"calculation": "a core-hole calculation", "settings": {"element": "Ac", "functional": "hse06"}}, "method": {"name": "a core-hole calculation in HSE06, for the crystal as relaxed in r²SCAN+rVV10", "program": "dft"}, "notes": ["The remaining notes are on the crystal's structure and ground state.", "A partly filled 5f shell has several states in r²SCAN, and a calculation can end in one that is up to 0.1 eV per atom above the lowest, with another gap and another ranking of the magnetic orders.", "The ground state's moments on neptunium are the spins alone, without the orbital moments that spin–orbit coupling brings. The real moments on neptunium, and their order, may be quite different, or they may vanish.", "r²SCAN puts the filled 5f levels of neptunium too high and the empty ones too low, so the real gap may be much wider than r²SCAN's.", "With spin–orbit coupling a gap in r²SCAN+rVV10 is usually too narrow, so it needn't be nearer the real one than the gap without.", "r²SCAN+rVV10 can choose the wrong magnetic order, or give one to a crystal that really has none."], "structure": {"cell": {"a": 7.564, "b": 13.099, "c": 8.432, "beta": 107.4}, "sites": [["Cs", "2a", 0, 0, 0], ["Cs", "4g", 0, 0.3317, 0], ["Ac", "4h", 0, 0.1665, 0.5], ["Np", "2d", 0, 0.5, 0.5], ["S", "4i", 0.2442, 0, 0.692], ["S", "8j", 0.2236, 0.34, 0.691]], "relaxed_in": "r²SCAN+rVV10", "starting_structure": "a calculated one from the Alexandria database"}, "ground_state": {"method": "r²SCAN+rVV10", "program": "dft", "energy_above_hull_meV_per_atom": 7, "magnetic_order": "antiferromagnetic"}, "notes_on_the_results": {"notes": ["It was stopped before it finished.", "The remaining notes are on the crystal's structure and ground state.", "The spins lie 7.6 Å or more apart and hardly couple, so they would be paramagnetic at all but the lowest temperatures."]}, "run_times": {"this_calculation": ["HSE06 single point, unfinished (24 atoms, 12 k-points, spin-polarised): 6.3 h on 16 vCPUs (Intel Xeon)."]}}